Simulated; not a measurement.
{"formula": "La2Pt3Zn4In", "space_group": "P-4m2", "property": "Bader charges", "method": {"name": "r²SCAN, with Bader's analysis of the density", "program": "our DFT code", "known_error": "In our tests on over 100 crystals, our DFT code's and VASP's mean charges of an element differed by 0.01 e in the median, and by about 0.3 e at most, in perchlorates, where our DFT code's match a calculation with all the electrons."}, "notes": ["Sites are numbered by element in the order of the structure's list, and are given only where an element's atoms differ by 0.05 e or more.", "A Bader charge is not an oxidation state: in a salt it's usually smaller, and in an alloy it also counts how the atoms share the space.", "Our own script averages the atoms' charges, and gives any maximum of the density on a bond between two like atoms of a non-metal or metalloid to those atoms.", "Electrons between the atoms, as in an electride, count as an atom's unless the density has a maximum there.", "The values leave out spin–orbit coupling."], "structure": {"cell": {"a": 4.183, "c": 11.4}, "sites": [["La", "2g", 0, 0.5, 0.2611], ["Pt", "1a", 0, 0, 0], ["Pt", "2g", 0, 0.5, 0.6342], ["Zn", "1c", 0.5, 0.5, 0.5], ["Zn", "1d", 0, 0, 0.5], ["Zn", "2g", 0, 0.5, 0.8574], ["In", "1b", 0.5, 0.5, 0]], "relaxed_in": "r²SCAN", "starting_structure": "a calculated one from the Alexandria database"}, "values": {"mean_charges_e": {"La": 1.63, "Pt": -1.35, "Zn": 0.15, "In": 0.2}, "charges_of_unlike_sites_e": {"Pt1": -1.22, "Pt2": -1.42, "Zn1": 0.31, "Zn2": 0.3, "Zn3": 0.0}, "mean_basin_volumes_Å3": {"La": 21.8, "Pt": 25.6, "Zn": 14.8, "In": 20.2}}, "ground_state": {"method": "r²SCAN", "program": "our DFT code", "energy_above_hull_meV_per_atom": 64, "magnetic_order": "none"}, "run_times": {"this_property": ["Our DFT code, r²SCAN single point with Bader charges (10 atoms, 432 k-points): 42 s on 4 vCPUs (AMD EPYC)."]}}